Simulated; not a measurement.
{"formula": "Li2AuTl", "space_group": "F-43m", "property": "Seebeck coefficient against doping and temperature", "of": {"carriers": "electrons"}, "method": {"name": "Boltzmann equation at a constant relaxation time, on HSE06's bands with spin–orbit coupling, as our own script fitted them to its levels and r²SCAN's", "program": "The DFT code and BoltzTraP2 26.3.1", "known_error": "In our tests on five undoped semimetals at 300 K, it had the wrong sign in two, and missed the measured coefficients by 8 to 79 μV/K, while it gave another, Fe₂VAl, a false gap of about 1 eV. In later tests with the DFT code on ScAs and WSi₂, whose bands overlap by over 1 eV, it had the right signs, and missed their small coefficients by up to 7 μV/K. Our only test on a doped crystal whose bands overlap by over 0.1 eV in r²SCAN was Cu₃SbSe₄, which is really a semiconductor, and there it missed measured coefficients by up to 370 μV/K."}, "notes": ["Each mass is that of one parabolic band with as many electrons and the same conductivity or Seebeck coefficient. Those are of the electrons alone, and count the undoped crystal's own among them. The Seebeck mass is null where no such band was found.", "While one sign of carrier conducts, the coefficient depends on how the relaxation time changes with energy, and not on its length. The second set of values has scattering in proportion to the density of states, which in doped crystals missed measurements by more, nearly always falling short, and sometimes had the wrong sign. Among undoped semimetals it had the measured sign in CoSi, NbP, NbAs, TaAs and ScAs, but on r²SCAN's bands not in Fe₂VAl.", "Doping only moves the Fermi level in the static crystal's bands, which is crude at 10²¹ per cm³. Phonon drag and polarons are left out, and whether the crystal can be so doped or so heated isn't calculated.", "The remaining notes are on the crystal's structure and ground state.", "A real form can lie above another if it is made at high pressure or temperature. DFT can also misrank two forms, as r²SCAN puts rutile above anatase, and hcp Co above bcc."], "caution": "Some of these results are doubtful; see the notes after them.", "structure": {"cell": {"a": 6.584}, "sites": [["Li", "4a", 0, 0, 0], ["Li", "4c", 0.25, 0.25, 0.25], ["Au", "4b", 0.5, 0.5, 0.5], ["Tl", "4d", 0.75, 0.75, 0.75]], "relaxed_in": "r²SCAN", "starting_structure": "a measured one from the Crystallography Open Database"}, "values": {"net_doping_per_cm3": [1e+18, 1e+19, 1e+20, 1e+21], "seebeck_coefficient_microvolt_per_K": {"300 K": [0, 0, 0, 0], "600 K": [0, 0, 0, 0], "900 K": [-1, -1, -1, 0]}, "seebeck_coefficient_with_scattering_by_density_of_states_microvolt_per_K": {"300 K": [-2, -2, -2, -2], "600 K": [-3, -3, -3, -3], "900 K": [-5, -5, -5, -5]}, "conductivity_over_relaxation_time_1e18_per_ohm_m_s": {"300 K": [1100, 1100, 1100, 1100], "600 K": [1100, 1100, 1100, 1100], "900 K": [1100, 1100, 1100, 1100]}, "undoped_seebeck_coefficient_microvolt_per_K": {"300 K": 0, "600 K": 0, "900 K": -1}, "undoped_seebeck_coefficient_with_scattering_by_density_of_states_microvolt_per_K": {"300 K": -2, "600 K": -3, "900 K": -5}, "undoped_conductivity_over_relaxation_time_1e18_per_ohm_m_s": {"300 K": 1100, "600 K": 1100, "900 K": 1100}, "undoped_carriers_of_each_sign_per_cm3": {"300 K": 9.9e+21, "600 K": 1e+22, "900 K": 1e+22}, "fermi_level_above_the_conduction_band_bottom_eV": {"300 K": [1.52, 1.52, 1.52, 1.58], "600 K": [1.52, 1.52, 1.53, 1.58], "900 K": [1.52, 1.52, 1.53, 1.59]}, "conductivity_mass_in_electron_masses": {"300 K": [0.67, 0.67, 0.68, 0.69], "600 K": [0.67, 0.67, 0.68, 0.69], "900 K": [0.68, 0.68, 0.68, 0.69]}, "seebeck_mass_in_electron_masses": {"300 K": [null, null, null, null], "600 K": [0.46, 0.46, 0.46, 0.44], "900 K": [0.47, 0.47, 0.46, 0.44]}, "highest_power_factor_over_relaxation_time_1e10_W_per_m_K2_s": {"300 K": 0.0059, "600 K": 0.022, "900 K": 0.055}, "doping_at_that_power_factor_per_cm3": {"300 K": 1e+17, "600 K": 1e+17, "900 K": 1e+17}, "seebeck_coefficient_at_that_power_factor_microvolt_per_K": {"300 K": 0, "600 K": 0, "900 K": -1}, "overlap_of_these_bands_eV": 4.75}, "ground_state": {"method": "r²SCAN", "program": "dft", "energy_above_hull_meV_per_atom": 6, "magnetic_order": "none"}, "notes_on_the_results": {"notes": ["The bands are r²SCAN's, corrected by a fit to HSE06's own levels at 78 k-points. Near the edges the fit misses a point that is left out of it by about 14 meV, on average.", "The bands have an overlap of 4.75 eV, against an overlap of 4.24 eV in r²SCAN with spin–orbit coupling. A narrow gap or an overlap can change much with the method, and these results with it.", "Within 0.3 eV of their bottom, the conduction bands have minima at W (6 valleys, in one spin–orbit branch). Near the valence band's top the fit misses one of HSE06's own levels by 37 meV. Valleys with a barrier of under 15 meV between them count as one. Where the coupling parts the spins, a valley that is named for a point may lie beside it.", "BoltzTraP2 interpolated the bands from 636 k-points that symmetry leaves distinct, and misses further points in and around the overlap by about 2 meV.", "If the real crystal has a gap, even HSE06 may leave it too narrow or closed, since the structure was relaxed without one, which can move the bonds that set it.", "The undoped crystal's own electrons and holes change the coefficient by 10 μV/K or more up to 10²¹ per cm³ at 300 K, up to 10²¹ at 600 K and up to 10²¹ at 900 K, and the second set's often at heavier doping and lower temperature too. Those values hang on the overlap, and on giving electrons and holes the same relaxation time.", "The undoped values hang on the overlap, and the coefficient above all on the assumption that electrons and holes have the same relaxation time.", "The highest power factor is sought among the dopings of 10¹⁷ to 10²¹ per cm³ that give the coefficient the carriers' own sign, and leave the Fermi level within 0.5 eV of the overlap. At 300, 600 and 900 K it is still rising at one of those limits. At 300, 600 and 900 K its coefficient is under 100 μV/K in size, so the carriers' own conduction of heat would leave a poor thermoelectric.", "The remaining notes are on the crystal's structure and ground state.", "Another structure of this formula, one from the Materials Project in space group Fm-3m, lies 6 meV per atom below the crystal."]}, "run_times": {"this_property": ["r²SCAN+SOC single point with band energies, 4 runs (4 atoms, 9×9×9 k-mesh): from 10 s (bands at 14 k-points) to 13 s (bands at 29 k-points) on 4 vCPUs, summing to 45 s.", "r²SCAN+SOC single point with band energies, 3 runs (4 atoms, 9×9×9 k-mesh): from 8 s (bands at 243 k-points) to 13 s (bands at 246 k-points) on 16 vCPUs (AMD EPYC), summing to 34 s.", "Gaussian-process model of a hybrid's correction to the bands, 4 runs: 1 to 2 s each on 4 vCPUs (AMD EPYC), summing to 6 s.", "HSE06+SOC single point with band energies, 3 runs (4 atoms, 5×5×5 k-mesh, light settings): from 35 s (bands at 20 k-points) to 46 s (bands at 28 k-points) on 16 vCPUs (AMD EPYC), summing to 1.9 min.", "BoltzTraP2, band interpolation and Boltzmann transport (4 atoms, 10 bands, 636 irreducible k-points): 31 s on 4 vCPUs (AMD EPYC).", "BoltzTraP2, band interpolation and search for valleys (4 atoms, 10 bands, 636 irreducible k-points): 29 s on 4 vCPUs (AMD EPYC).", "Together these used 47 vCPU-minutes."]}}